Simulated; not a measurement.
{"title": "Diffusion of Fe through RuTi, by Ru vacancies", "series": ["Fe in intermetallic compounds, on a host atom's site", "Guests in RuTi, on the Ru site"], "method": "Plane-wave PAW DFT in our DFT code, in a neutral periodic cell of the ideal crystal, of fixed size, at 0 K, with no zero-point energy or spin–orbit coupling. The learned potential PET-OMat-S 1.0 proposed starting structures, and gives none of the values. r²SCAN relaxed them with quicker settings: a 2×2×2 k-mesh, a smearing of 0.2 eV, coarser grids, larger cores for a host's late metals, and plane waves that fade out around 390 eV. r²SCAN's energies are single points at those structures, on a 5×5×5 mesh (interpolated from a coarser one) with that cutoff at 510 eV and a search for lower electronic and magnetic states, and are extrapolated from a smearing of 0.1 eV to none. PBEsol, RPBE and optB86b-vdW gave single points on the coarse mesh, with spin only where r²SCAN has moments and with those structures stretched to each one's own lattice, and take r²SCAN's correction for the mesh.", "search": "The potential found 7 forms and tried 33 paths between them. r²SCAN then made 6 relaxations, screened the saddles that could matter by single points, and made 4 climbing-image elastic bands, from bent starts. No saddle's vibrations were calculated. The search allows one vacancy, within 5.6 Å of the guest, and at most one host atom on a wrong site, so it leaves out clusters of vacancies. This is diffusion through the perfect lattice, while in a real film grain boundaries are often much faster.", "definitions": "The migration barrier is the highest saddle of the lowest path found on which the guest can travel without end, over the defect's lowest form. The pair has to travel as a whole, so the vacancy must also get round the guest, or leave it and come back. A binding energy is positive where the two attract. The activation energies are the highest saddle over the lone guest on its site, with and without the cost of making the vacancy, and hold at low temperature while few guests are paired. But where a vacancy costs less than the binding energy, most guests on these sites are paired in equilibrium, so the one with equilibrium vacancies counts from the pair, and equals the migration barrier. Clusters aren't allowed for. A guest that prefers another sort of site has to pay that difference too. A removed host atom goes to a reservoir at either of two limits. Each is where the host meets that pure element (hexagonal close-packed Ru; hexagonal close-packed Ti) or, if that comes first, where the other element's vacancies cost nothing. Each method has its own limits, which are named as in r²SCAN. These are outer bounds, which ignore antisites, the host's other compounds and any that the guest would form. A relaxation volume is by how much the defect would swell a free crystal, and directions are on the conventional cell's three axes.", "known_errors": "Against measurements, the main method's activation energies with equilibrium vacancies, taken at a pure element's chemical potential or midway between the two and not at these records' narrower limits, were 51% off on average (2.25 eV, and at worst 101% too high, for Mo in MoSi₂) for 10 cases in TiC, ZrC, NbC, NiAl, MoSi₂, TiSi₂, CoSi₂ and TiN, and 9 were too high. That misses our mark for the values. The other functionals erred alike. The cell's size and the search's limits explain a part. The rest, which wasn't tested, is probably that real samples are off stoichiometry, and diffuse by clusters of defects or along boundaries. So diffusion in a real film may be many decades faster. The barrier wasn't checked apart from the other terms. In tests, a final mesh 1.6 times as dense moved 9 barriers by 0.01 eV on average (0.4% of their size, and 0.03 eV at most), and 21 vacancies' formation energies by 0.03 eV on average (1.4% of their size, and 0.13 eV at most). Cells of twice the size moved 14 barriers by 0.09 eV on average (3.0% of their size, and 0.39 eV at most), and 12 vacancies' formation energies by 0.07 eV on average (2.3% of their size, and 0.29 eV at most). VASP in our DFT code's place moved 7 barriers by 0.01 eV on average (0.3% of their size, and 0.02 eV at most), and 4 vacancies' formation energies by 0.01 eV on average (0.3% of their size, and 0.02 eV at most). The search can miss a lower path or form. Of 53 routes that a test searched again, twice as hard and with other potentials, 4 ended with a saddle or a resting form over 0.1 eV lower, and 2 with one that much higher, by up to 23% of the barrier. Binding energies are less sure in proportion. The denser mesh moved 7 of them by 0.03 eV on average (9% of their size, and 0.06 eV at most), and the larger cells moved 10 by 0.04 eV (10%, and 0.14 eV at most).", "doubts": ["Some of these results are doubtful; see the notes after them."], "host": {"name": "RuTi", "structure": "CsCl type", "space_group": "Pm-3m (221)", "r²SCAN lattice constants, Å": [3.066, 3.066, 3.066], "r²SCAN bulk modulus, GPa": 229, "supercell": "108 sites, at least 13.01 Å from their images", "formation energy, eV per atom": {"r²SCAN": -0.85, "PBEsol": -0.75, "RPBE": -0.74, "optB86b-vdW": -0.76}, "r²SCAN mean Bader charges, e": {"Ru": -1.45, "Ti": 1.45}, "r²SCAN chemical potentials, in eV from the pure elements'": {"Ru-rich": {"Ru": 0.0, "Ti": -1.7}, "Ti-rich": {"Ru": -1.7, "Ti": 0.0}}}, "values": {"migration barrier, eV": {"r²SCAN": 4.26, "PBEsol": 4.21, "RPBE": 3.94, "optB86b-vdW": 4.09}, "vacancy's formation energy, eV": {"against pure Ru": {"r²SCAN": 2.89, "PBEsol": 2.72, "RPBE": 2.51, "optB86b-vdW": 2.67}, "Ru-rich": {"r²SCAN": 2.89, "PBEsol": 2.72, "RPBE": 2.51, "optB86b-vdW": 2.67}, "Ti-rich": {"r²SCAN": 1.19, "PBEsol": 1.21, "RPBE": 1.03, "optB86b-vdW": 1.14}}, "activation energy with equilibrium vacancies, eV": {"Ru-rich": {"r²SCAN": 7.1, "PBEsol": 6.86, "RPBE": 6.4, "optB86b-vdW": 6.69}, "Ti-rich": {"r²SCAN": 5.41, "PBEsol": 5.35, "RPBE": 4.91, "optB86b-vdW": 5.16}}, "binding energy of the lowest pair, eV": {"r²SCAN": 0.04, "PBEsol": 0.07, "RPBE": 0.05, "optB86b-vdW": 0.07}, "activation energy at a fixed concentration of vacancies, eV": {"r²SCAN": 4.22, "PBEsol": 4.14, "RPBE": 3.89, "optB86b-vdW": 4.02}, "r²SCAN binding energy of a pair 5.31 Å apart, partly with the quicker settings, eV": -0.02, "the path's highest hop that moves the guest": {"in which": "the guest moves 2.6 Å and an atom of Ti moves 2.47 Å", "its top over the lowest pair, eV": {"r²SCAN": 3.21, "PBEsol": 3.58, "RPBE": 3.2, "optB86b-vdW": 3.43}}, "directions": "That barrier is for travel in all three dimensions.", "agreement": "r²SCAN, PBEsol, RPBE and optB86b-vdW put the migration barrier from 3.94 to 4.26 eV, a spread of 8% of r²SCAN's value."}, "rates": {"about": "Each is log₁₀ of a rate in s⁻¹, as ν exp(−E/kT) with that functional's energy. ν is 4.6 THz, the frequency in a sine-shaped well of the limiting hop's r²SCAN height, length and mass. That leaves out the entropy and the number of equivalent hops, which can add two or more decades, and an error of 0.1 eV is 0.75 decades at 400 °C.", "one pair's passages over the highest saddle": {"100 °C": {"r²SCAN": -44.9, "PBEsol": -44.3, "RPBE": -40.6, "optB86b-vdW": -42.5}, "400 °C": {"r²SCAN": -19.2, "PBEsol": -18.9, "RPBE": -16.8, "optB86b-vdW": -17.9}, "800 °C": {"r²SCAN": -7.3, "PBEsol": -7.1, "RPBE": -5.8, "optB86b-vdW": -6.5}}}, "the lowest form, in r²SCAN": {"form": "The guest is on a site of Ru, 0.02 Å from its centre. Empty site: Ru (3.1 Å from the guest).", "guest's nearest atoms' distances, Å": {"Ti": [2.61, 2.61, 2.61, 2.61, 2.62, 2.62, 2.62, 2.62], "Ru": [3.04, 3.05, 3.05, 3.05, 3.05]}, "guest's Bader charge, e": -1.23, "guest's Bader volume, Å³": 17.7, "guest's moment, μB": 0.65, "relaxation volume, Å³": -6.7, "atoms around the guest (x y z from it, Å)": "Ti -1.47 -1.47 1.57; Ti -1.47 1.47 1.57; Ti 1.48 -1.47 1.57; Ti 1.47 1.47 1.57; Ti -1.52 -1.52 -1.49; Ti -1.52 1.52 -1.49; Ti 1.52 -1.52 -1.49; Ti 1.52 1.52 -1.49; Ru 0.00 0.00 -3.04; Ru -3.05 0.00 0.02; Ru 0.00 -3.05 0.02; Ru 0.00 3.05 0.02; Ru 3.05 0.00 0.02"}, "the highest saddle, in r²SCAN": {"on a hop in which": "an atom of Ru moves 3.08 Å", "that atom's nearest atoms' distances, Å": {"Ti": [2.33, 2.33, 2.34, 2.34]}, "guest's nearest atoms' distances, Å": {"Ti": [2.6, 2.6, 2.63, 2.63, 2.63, 2.63, 2.66, 2.66], "Ru": [3.02, 3.04, 3.05, 3.07, 3.07]}, "guest's Bader charge, e": -1.01, "guest's Bader volume, Å³": 16.6, "guest's moment, μB": 1.34, "relaxation volume, Å³": -0.8, "guest's moment in the other methods, μB": {"PBEsol": 0.0, "RPBE": 0.0, "optB86b-vdW": 0.0}, "atoms around the guest (x y z from it, Å)": "Ti 1.52 1.52 -1.46; Ti 1.52 -1.52 -1.46; Ti -1.52 1.52 -1.51; Ti -1.52 -1.52 -1.51; Ti 1.46 -1.48 1.62; Ti 1.46 1.48 1.62; Ti -1.52 1.62 1.46; Ti -1.52 -1.62 1.45; Ru 0.00 0.00 -3.02; Ru 3.04 0.00 0.07; Ru -3.05 0.00 0.03; Ru 0.01 3.07 0.04; Ru 0.01 -3.07 0.04; Ru -1.53 0.00 3.12"}, "path": {"about": "Energies here are r²SCAN's with the quicker settings, over form A, which is the lowest with the final ones. These hops can be repeated without end, and each round advances the guest by 2.17 Å along [1 -1 0] on average.", "forms": {"A": {"energy, eV": 0.0, "form": "The guest is on a site of Ru, 0.02 Å from its centre. Empty site: Ru (3.1 Å from the guest)."}, "B": {"energy, eV": 0.06, "form": "The guest is on a site of Ru, 0.0 Å from its centre. Empty site: Ru (4.3 Å from the guest)."}, "C": {"energy, eV": 1.91, "form": "The guest is on a site of Ti, 0.06 Å from its centre. Empty or shared site: Ru (2.6 Å from the guest). An atom of Ti (2.5 Å from the guest) stands on a site of Ru."}}, "hops": [{"from": "A", "to": "B", "in which": "an atom of Ru moves 3.08 Å", "top, eV": 4.25}, {"from": "B", "to": "C", "in which": "the guest moves 2.6 Å and an atom of Ti moves 2.47 Å", "top, eV": 3.23}, {"from": "C", "to": "C", "in which": "an atom of Ti moves 2.47 Å and an atom of Ti moves 2.47 Å", "top, eV": 3.57}, {"from": "C", "to": "B", "in which": "the guest moves 2.6 Å and an atom of Ti moves 2.47 Å", "top, eV": 3.23}, {"from": "B", "to": "A", "in which": "an atom of Ru moves 3.08 Å", "top, eV": 4.25}]}, "notes_on_the_results": {"doubts": ["A host atom's hop limits the path, and atoms can take wrong sites well under its top. Cycles with two host atoms on wrong sites weren't tried, so the barrier is an upper bound."]}, "run_times": ["r²SCAN relaxation of the perfect supercell, in our DFT code (108 atoms): 68 s on 16 vCPUs (AMD EPYC).", "r²SCAN single points at the full cutoff, on the fine mesh with a search for lower electronic states, and on the coarse mesh, in our DFT code, 2 runs (107 to 108 atoms): 688 to 789 s each on 32 vCPUs (AMD EPYC, Intel Xeon).", "single points in PBEsol, RPBE, optB86b-vdW, in our DFT code, 2 runs (107 to 108 atoms): 341 to 379 s each on 8 vCPUs (AMD EPYC, Intel Xeon).", "relaxations of a reference crystal or molecule in each functional, in our DFT code, 8 runs (2 atoms): 7 to 21 s each on 8 vCPUs (AMD EPYC).", "a search for forms and paths with the learned potential PET-OMat-S 1.0, which only proposes structures (107 atoms): 488 s on 8 vCPUs (AMD EPYC).", "a stretch of the search for the lowest path, which is many r²SCAN relaxations and elastic bands, in our DFT code (107 atoms): 269 s on one H100.", "r²SCAN single points at the full cutoff, on the fine mesh with a search for lower electronic states, and on the coarse mesh, in our DFT code, 6 runs (107 to 108 atoms): 38 to 64 s each on one H100.", "single points in PBEsol, RPBE, optB86b-vdW, in our DFT code, 2 runs (107 to 108 atoms): 33 to 182 s each on one H100.", "a search for single sites' forms with the learned potential PET-OMat-S 1.0, which only proposes structures, 2 runs (107 to 108 atoms): 43 to 382 s each on 4 vCPUs (AMD EPYC).", "r²SCAN relaxations of one site, in our DFT code, 2 runs (107 to 108 atoms): 60 to 578 s each on 8 vCPUs (AMD EPYC, AMD EPYC 9755)."]}